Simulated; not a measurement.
{"defect": "interstitial O", "place": "5.8 Å into the amorphous Hf₀.₅Zr₀.₅O₂ from interface 2, amorphous Hf₀.₅Zr₀.₅O₂ over amorphous SiO₂", "stack": "amorphous Hf₀.₅Zr₀.₅O₂ on amorphous SiO₂", "series": ["interstitial O beside site 189 in a stack of amorphous HfO₂ on amorphous SiO₂, and in stacks of the same bonding, by the share of Zr among Hf and Zr"], "model": "The clean cell has 225 atoms and is 11.0 × 11.0 Å in the plane. It repeats 12 Å of amorphous Hf₀.₅Zr₀.₅O₂ and 12 Å of amorphous SiO₂, with no vacuum. The periodic stack has 12 Å of amorphous Hf₀.₅Zr₀.₅O₂ and 12 Å of amorphous SiO₂, with two abrupt interfaces and no hydrogen. Both glasses were melted and quenched together, with walls to keep their cations from mixing, on the learned potential NEP89, and then annealed on the learned potential PET-MAD, while a restraint kept the layers from polarising along the normal. This one was chosen from 12 that r²SCAN relaxed, by their energies, gaps, built-in fields and odd coordinations. It was made with Hf, of which Zr then replaced half. r²SCAN aged it by keeping whichever of 483 local disturbances lowered it, and relaxed its atoms and its period at a fixed area. It is one model of many possible local structures.", "method": "Plane-wave PAW DFT in our DFT code, with waves that fade out about a cutoff of 510 eV and end at 561, the one k-point (¼, ¼, ¼) and 0.01 eV of Gaussian smearing. The meta-GGA r²SCAN and the screened hybrid HSE06 each relaxed all the atoms, at a fixed lattice. The learned potential PET-MAD, which knows no charge, relaxed 116 starts near this site and proposed 32 forms. Rough neutral single points, and then the relaxed states' orbitals, suggested which charges could be stable with the Fermi level between about -0.2 and 5.6 eV on HSE06's scale below. No charge past ±4 was tried, nor past ±2 in a cell that differs from the clean one only by an O atom or an added H. r²SCAN relaxed the likeliest forms, and some that were built by rule, with the charge +2, +1, 0, −1 or −2. In each charge that it held, it also relaxed any new form among the lowest two that another learned potential found from those forms and 32 or more distortions. That search had two rounds, whose starts and forms are counted together, repeats included. The second had more and other distortions, and handed up to twice as many forms to r²SCAN. HSE06 relaxed the lowest of them and further starts, with the charge +2, +1, 0, −1 or −2. Each charge's lowest state was then solved again, in every functional, with a free spin and a search for lower electronic states. A charge counts only if it stays at the defect. Its periodic images are removed by this study's own solution of Komsa and Pasquarello's model, with a Gaussian charge and a fitted dipole between layers of calculated permittivity, lined up at the far atoms. As a check, HSE06 relaxed each state again in a cell of twice the area, without that search. A layer's band edges are calculated apart, in the same functional on a k-mesh, and lined up by the potential at its inner atoms. They are the bulk material's, and lack a thin layer's confinement, though a monolayer's are those of the lone sheet. A crystal's have r²SCAN's shift from spin–orbit coupling, which nothing else has, and a glass's lie in the tails of its bands. No energy has vibrations or temperature.", "known_errors": "Against 10 measured levels of dangling bonds at Si and SiC under SiO₂, HSE06 was 0.58 eV off on average (28% of the gap). That failed our check, as it did no better between like cases than predicting no change. On Si its +1/0 levels were on average 0.31 eV too low (28%), and its 0/−1 levels 0.13 eV too high (12%). On SiC those of a C adatom over a second-layer C, which may not be the measured centre, were 2.01 eV too high (62%). Against 46 measured levels of main-group defects in bulk crystals, placed in the middle of such stacks' channels, HSE06 gave a value for 43, and was 0.13 eV off on average (7% of the gap). That missed our marks, but beat predicting no change between like cases. Against 24 measured levels of transition metals placed likewise, HSE06 was 0.18 eV off on average (13% of the gap). That passed our check. Against 9 measured levels in insulators, which are less surely assigned, HSE06 gave a value for 7, and was 0.54 eV off on average (8% of the insulator's calculated gap), mostly too low. That missed our marks, but beat predicting no change between like cases. Against 36 measured valence offsets at insulators, HSE06 was 0.73 eV off on average (36% of their size), mostly too low. That missed our marks, but beat predicting no change between like cases. HSE06's isotropic hyperfine couplings were a median of 22% from 9 measured ones. That missed our marks, but beat predicting no change between like cases. A 4×4 k-mesh moved r²SCAN's formation energies of seven defects by up to 0.03 eV (about 1%) in a stack on Si that is 12 Å wide, and a Si vacancy's by 0.18 eV (about 5%) in one of 11 Å. The search for forms had one round unless the method says two, and it can miss a lower one, above all in a glass. After one round, a harder search put some charge over 0.1 eV lower in r²SCAN in 18 of 70 random defects, by 0.55 eV on average (19% of those formation energies) and up to 1.3. After two, a third round did so in 8 of 50 others, by 0.47 eV on average (23% of those formation energies) and up to 1.0. A state with fewer than two unpaired electrons had our DFT code's light search for lower electronic states, and its standard one lowered none of 180 such states. In 139 defects, VASP's r²SCAN levels on the same structures differed by 0.02 eV on average (0.8% of the first layer's HSE06 gap).", "notes": ["In HSE06's charge −2 the added atom has pushed one of the stack's own over 2 Å away. The place given is the added atom's, and the trap may lie several Å from it.", "A cell of twice the area moves HSE06's energy of charge −2 by +0.15 eV, so the values aren't converged to better than that.", "A level within about 1 eV of an edge of amorphous Hf₀.₅Zr₀.₅O₂ may be that of a carrier which the glass traps by itself, beside the defect.", "In charge +2 it lies 5.1 Å into the amorphous Hf₀.₅Zr₀.₅O₂ from interface 1, amorphous Hf₀.₅Zr₀.₅O₂ under amorphous SiO₂.", "In charge +1 it lies 4.4 Å into the amorphous Hf₀.₅Zr₀.₅O₂ from interface 1, amorphous Hf₀.₅Zr₀.₅O₂ under amorphous SiO₂.", "In charge −1 it lies 5.3 Å into the amorphous Hf₀.₅Zr₀.₅O₂ from interface 1, amorphous Hf₀.₅Zr₀.₅O₂ under amorphous SiO₂.", "In charge −2 it lies 5.3 Å into the amorphous Hf₀.₅Zr₀.₅O₂ from interface 1, amorphous Hf₀.₅Zr₀.₅O₂ under amorphous SiO₂.", "In the cell of twice the area, the stack rearranged far from the defect in charge −1, so that gives no check."], "conventions": "Edges, levels and orbitals count from each functional's own valence edge of amorphous Hf₀.₅Zr₀.₅O₂, where that layer comes nearest to the defect. A formation energy has the Fermi level there, and exchanges atoms with O₂ molecules. Atoms keep their numbers in the clean stack. The near atoms' places count from the defect's centre, with z across the layers. Each is at its periodic image nearest that, so a bond may cross the cell's edge. An IAO charge is an atom's charge in our DFT code's intrinsic atomic orbitals. A distortion includes any shift of whole layers against each other, which so small a cell can exaggerate.", "band_edges_eV": {"HSE06": {"amorphous Hf₀.₅Zr₀.₅O₂": {"valence": 0.0, "conduction": 5.31}, "amorphous SiO₂": {"valence": -0.58, "conduction": 6.89}}, "HISS": {"amorphous Hf₀.₅Zr₀.₅O₂": {"valence": 0.0, "conduction": 6.11}, "amorphous SiO₂": {"valence": -0.7, "conduction": 7.84}}, "TASK": {"amorphous Hf₀.₅Zr₀.₅O₂": {"valence": 0.0, "conduction": 5.0}, "amorphous SiO₂": {"valence": -0.59, "conduction": 7.91}}, "r²SCAN": {"amorphous Hf₀.₅Zr₀.₅O₂": {"valence": 0.0, "conduction": 4.22}, "amorphous SiO₂": {"valence": -0.49, "conduction": 5.87}}}, "lowest held charges as the Fermi level rises through the gap of amorphous Hf₀.₅Zr₀.₅O₂": {"HSE06": ["+2", "0", "−2"], "HISS": ["+2", "0", "−2"], "TASK": ["+2", "+1", "0", "−2"], "r²SCAN": ["+2", "0", "−2"]}, "charge_transition_levels": [{"charges": "+2/+1", "eV": {"HSE06": 1.44, "HISS": 1.95, "TASK": 0.32, "r²SCAN": 0.56}, "against amorphous Hf₀.₅Zr₀.₅O₂": {"in the gap": ["HSE06", "HISS", "TASK", "r²SCAN"]}, "in_HSE06": {"both_charges_can_be_the_lowest": false, "mass_weighted_distortion_angstrom_root_u": 21.0, "note": "The two charges differ in their bonds, so the distortion and any relaxation energy include that rebonding, which may have a barrier.", "from the edges of amorphous Hf₀.₅Zr₀.₅O₂, eV": {"over_valence": 1.44, "under_conduction": 3.87}, "from the edges of amorphous SiO₂, eV": {"over_valence": 2.02, "under_conduction": 5.45}, "eV in a cell of twice the area": 1.41}}, {"charges": "+2/0", "eV": {"HSE06": 1.18, "HISS": 1.65, "TASK": 0.56, "r²SCAN": 0.43}, "against amorphous Hf₀.₅Zr₀.₅O₂": {"in the gap": ["HSE06", "HISS", "TASK", "r²SCAN"]}, "in_HSE06": {"both_charges_can_be_the_lowest": true, "mass_weighted_distortion_angstrom_root_u": 21.7, "note": "The two charges differ in their bonds, so the distortion and any relaxation energy include that rebonding, which may have a barrier.", "from the edges of amorphous Hf₀.₅Zr₀.₅O₂, eV": {"over_valence": 1.18, "under_conduction": 4.13}, "from the edges of amorphous SiO₂, eV": {"over_valence": 1.76, "under_conduction": 5.71}, "eV in a cell of twice the area": 1.15}}, {"charges": "+1/0", "eV": {"HSE06": 0.92, "HISS": 1.35, "TASK": 0.81, "r²SCAN": 0.3}, "against amorphous Hf₀.₅Zr₀.₅O₂": {"in the gap": ["HSE06", "HISS", "TASK", "r²SCAN"]}, "in_HSE06": {"both_charges_can_be_the_lowest": false, "mass_weighted_distortion_angstrom_root_u": 13.8, "note": "The two charges differ in their bonds, so the distortion and any relaxation energy include that rebonding, which may have a barrier.", "from the edges of amorphous Hf₀.₅Zr₀.₅O₂, eV": {"over_valence": 0.92, "under_conduction": 4.39}, "from the edges of amorphous SiO₂, eV": {"over_valence": 1.5, "under_conduction": 5.97}, "at the fixed atoms of charge +1": {"vertical_level_eV": 2.71, "relaxation_energy_eV": 1.78}, "eV in a cell of twice the area": 0.9}}, {"charges": "0/−1", "eV": {"HSE06": 2.49, "HISS": 3.11, "TASK": 1.33, "r²SCAN": 1.46}, "against amorphous Hf₀.₅Zr₀.₅O₂": {"in the gap": ["HSE06", "HISS", "TASK", "r²SCAN"]}, "in_HSE06": {"both_charges_can_be_the_lowest": false, "note": "The two charges differ in their bonds, so the distortion and any relaxation energy include that rebonding, which may have a barrier.", "from the edges of amorphous Hf₀.₅Zr₀.₅O₂, eV": {"over_valence": 2.49, "under_conduction": 2.82}, "from the edges of amorphous SiO₂, eV": {"over_valence": 3.07, "under_conduction": 4.4}}}, {"charges": "0/−2", "eV": {"HSE06": 1.86, "HISS": 2.4, "TASK": 0.93, "r²SCAN": 1.03}, "against amorphous Hf₀.₅Zr₀.₅O₂": {"in the gap": ["HSE06", "HISS", "TASK", "r²SCAN"]}, "in_HSE06": {"both_charges_can_be_the_lowest": true, "mass_weighted_distortion_angstrom_root_u": 22.0, "note": "The two charges differ in their bonds, so the distortion and any relaxation energy include that rebonding, which may have a barrier.", "from the edges of amorphous Hf₀.₅Zr₀.₅O₂, eV": {"over_valence": 1.86, "under_conduction": 3.45}, "from the edges of amorphous SiO₂, eV": {"over_valence": 2.44, "under_conduction": 5.04}, "eV in a cell of twice the area": 1.95}}, {"charges": "−1/−2", "eV": {"HSE06": 1.22, "HISS": 1.68, "TASK": 0.53, "r²SCAN": 0.59}, "against amorphous Hf₀.₅Zr₀.₅O₂": {"in the gap": ["HSE06", "HISS", "TASK", "r²SCAN"]}, "in_HSE06": {"both_charges_can_be_the_lowest": false, "note": "The two charges differ in their bonds, so the distortion and any relaxation energy include that rebonding, which may have a barrier.", "from the edges of amorphous Hf₀.₅Zr₀.₅O₂, eV": {"over_valence": 1.22, "under_conduction": 4.09}, "from the edges of amorphous SiO₂, eV": {"over_valence": 1.8, "under_conduction": 5.67}, "at the fixed atoms of charge −1": {"vertical_level_eV": 3.09, "relaxation_energy_eV": 1.86}, "at the fixed atoms of charge −2": {"vertical_level_eV": 0.0, "relaxation_energy_eV": 1.23}}}], "U = E(q+1) + E(q−1) − 2E(q), in eV, by q": {"+1": {"HSE06": -0.52, "HISS": -0.6, "TASK": 0.49, "r²SCAN": -0.26}, "0": {"HSE06": 1.57, "HISS": 1.76, "TASK": 0.52, "r²SCAN": 1.16}, "−1": {"HSE06": -1.26, "HISS": -1.43, "TASK": -0.8, "r²SCAN": -0.87}}, "charge_states": [{"charge": "+2", "formation_energy_eV": {"HSE06": -1.49, "HISS": -2.47, "r²SCAN": -0.09}, "in_HSE06": {"net_spin_moment_mu_B": 0, "atoms": [{"atom": "O226", "bonds_angstrom": {"O181": 1.386, "O119": 1.441}, "bond_angles_degrees": [111.3], "iao_charge": -0.01}, {"atom": "Hf2", "bonds_angstrom": {"O97": 2.015, "O103": 2.018, "O108": 2.024, "O89": 2.112, "O120": 2.116, "O211": 2.149}, "iao_charge": 1.51, "iao_charge_in_the_clean_stack": 1.52}, {"atom": "O105", "bonds_angstrom": {"Zr31": 2.069, "Zr29": 2.113, "Zr39": 2.194}, "bond_angles_degrees": [105.3, 115.6, 138.2], "iao_charge": -0.79, "iao_charge_in_the_clean_stack": -0.8}, {"atom": "Hf18", "bonds_angstrom": {"O84": 2.006, "O55": 2.051, "O73": 2.089, "O86": 2.11, "O171": 2.161, "O119": 2.332, "O82": 2.54}, "iao_charge": 1.58, "iao_charge_in_the_clean_stack": 1.56}, {"atom": "O181", "bonds_angstrom": {"O226": 1.386, "Zr11": 2.172, "Zr37": 2.243}, "bond_angles_degrees": [95.8, 115.3, 147.2], "iao_charge": -0.39, "iao_charge_in_the_clean_stack": -0.74}, {"atom": "Hf22", "bonds_angstrom": {"O92": 2.029, "O55": 2.063, "O81": 2.117, "O112": 2.213, "O113": 2.264, "O216": 2.286, "O102": 2.477}, "iao_charge": 1.61, "iao_charge_in_the_clean_stack": 1.6}, {"atom": "O82", "bonds_angstrom": {"Hf30": 2.125, "Zr29": 2.15, "Zr39": 2.281, "Hf18": 2.54}, "bond_angles_degrees": [93.6, 96.6, 99.1, 101.2, 102.2, 151.8], "iao_charge": -0.81, "iao_charge_in_the_clean_stack": -0.77}, {"atom": "Hf30", "bonds_angstrom": {"O64": 2.05, "O97": 2.055, "O86": 2.069, "O109": 2.095, "O101": 2.125, "O82": 2.125}, "iao_charge": 1.55, "iao_charge_in_the_clean_stack": 1.56}], "new_bonds_angstrom": {"Hf18–O82": 2.54, "Hf22–O216": 2.29, "Zr37–O186": 2.39, "O119–O226": 1.44, "O181–O226": 1.39}, "broken_bonds_angstrom": {"Hf2–O105": 3.13, "Hf18–O181": 3.2, "Hf22–O82": 2.92, "Hf30–O84": 3.09, "Zr37–O184": 3.18}, "largest_move_of_a_host_atom_angstrom": {"within 5 Å": 0.75, "beyond": 0.77}, "localised_orbitals": [{"eV": 0.05, "spin": "both", "filling": 1.0, "share_on_the_near_atoms": 0.86, "largest_shares": {"O226": 0.37, "O119": 0.22, "O181": 0.15}}], "included_correction_for_periodic_images_eV": -0.04, "near_atoms_angstrom": {"O184": [0.76, -0.16, -0.42], "O181": [-1.98, -0.87, 0.08], "Zr7": [0.52, 2.15, 0.33], "O189": [-1.39, 1.54, 0.88], "Zr9": [1.23, -2.02, 0.37], "Zr13": [0.63, -0.83, -2.32], "O224": [1.08, 1.08, 2.04], "Zr37": [-2.11, 1.12, -0.95], "O218": [-1.18, 0.0, -2.38], "O226": [-2.19, -0.84, 1.45], "O202": [-0.47, 2.42, -1.43], "O204": [-0.36, -2.53, -1.43], "O163": [-0.44, -2.71, 1.31], "O108": [2.62, 1.89, 0.01], "O160": [2.87, -1.35, 1.35], "O113": [2.28, -2.08, -1.54], "Zr35": [3.08, 0.71, 1.55], "Zr11": [-2.04, -3.03, -0.11], "O92": [2.4, 0.08, -2.86], "O119": [-3.59, -0.73, 1.76], "O73": [-4.04, 0.47, -0.76], "O211": [1.3, 4.04, -0.54], "O84": [-3.93, -2.55, -0.5], "O55": [4.72, -0.34, -1.48], "Hf2": [3.4, 3.62, -0.66], "Hf22": [3.82, -1.36, -3.04], "Zr29": [2.88, -4.11, -1.61], "Hf18": [-5.17, -1.08, 0.08], "O171": [5.07, 0.36, 1.5], "O89": [2.71, 3.75, -2.66], "O82": [4.64, -3.12, -0.85], "O81": [2.97, -3.19, -3.66], "O64": [3.52, -3.82, 2.33], "O120": [4.79, 3.4, 0.92], "O103": [4.93, 2.92, -1.78], "O216": [3.23, -0.62, -5.12], "O86": [5.5, -2.42, 1.67], "O97": [3.63, -5.44, -0.16], "Hf30": [4.93, -4.26, 0.91], "Zr39": [-4.73, -4.12, -2.09], "O102": [-5.37, 0.08, -3.92], "O112": [-5.27, -2.45, -3.29], "O101": [-4.6, -5.2, -0.3], "Zr31": [4.64, 4.08, -3.66], "O105": [4.41, -5.15, -2.62], "O109": [-5.26, 5.36, 2.27]}}, "change of HSE06's formation energy in a cell of twice the area, eV": 0.03, "higher_forms_without_the_electronic_search": {"r²SCAN": [{"eV_higher": 0.21, "net_spin_moment_mu_B": 0, "new_bonds_angstrom": {"O119–O226": 1.49, "O189–O226": 1.43}}, {"eV_higher": 0.28, "net_spin_moment_mu_B": 0, "new_bonds_angstrom": {"Zr7–O226": 2.33, "Zr13–O70": 2.46, "Zr33–O226": 2.45, "Zr37–O226": 2.34, "O189–O224": 1.47, "O189–O226": 1.43}, "broken_bonds_angstrom": {"Zr33–O189": 3.19, "Zr37–O189": 3.32}}, {"eV_higher": 0.38, "net_spin_moment_mu_B": 0, "new_bonds_angstrom": {"Zr13–O70": 2.51, "O181–O226": 1.47, "O189–O226": 1.44}, "broken_bonds_angstrom": {"Hf30–O84": 2.94}}]}}, {"charge": "+1", "formation_energy_eV": {"HSE06": -0.05, "HISS": -0.53, "r²SCAN": 0.47}, "in_HSE06": {"net_spin_moment_mu_B": 1, "atoms": [{"atom": "O226", "bonds_angstrom": {"O224": 1.309, "Zr9": 2.375}, "bond_angles_degrees": [113.0], "iao_charge": -0.09}], "new_bonds_angstrom": {"Zr9–O226": 2.38, "O224–O226": 1.31}, "largest_move_of_a_host_atom_angstrom": {"within 5 Å": 0.35, "beyond": 0.16}, "hirshfeld_spins": {"O226": 0.65, "O224": 0.25}, "hyperfine_couplings_MHz": [{"atom": "O226", "isotope": "O-17", "isotropic": -55.4, "principal_values": [-296.1, 63.5, 66.5]}, {"atom": "O224", "isotope": "O-17", "isotropic": -23.5, "principal_values": [-117.5, 21.4, 25.4]}, {"atom": "Zr7", "isotope": "Zr-91", "isotropic": -7.8, "principal_values": [-14.7, -4.5, -4.0]}, {"atom": "O100", "isotope": "O-17", "isotropic": -3.9, "principal_values": [-7.9, -2.0, -1.9]}], "localised_orbitals": [{"eV": 2.17, "spin": "down", "filling": 0.0, "share_on_the_near_atoms": 0.95, "largest_shares": {"O226": 0.61, "O224": 0.23}}], "included_correction_for_periodic_images_eV": 0.02, "near_atoms_angstrom": {"O184": [0.59, -0.13, -0.52], "O189": [-1.33, 1.45, 0.87], "O226": [0.37, -0.34, 2.1], "Zr7": [0.52, 2.17, 0.18], "Zr9": [1.12, -1.91, 0.48], "Zr37": [-1.97, 0.82, -0.95], "O224": [0.99, 0.8, 2.03], "Zr13": [0.68, -0.99, -2.42], "O181": [-2.49, -1.1, -0.32], "O218": [-1.11, -0.12, -2.53], "O202": [-0.47, 2.39, -1.47], "O163": [-0.64, -2.61, 1.29], "O204": [-0.33, -2.59, -1.45], "O108": [2.59, 1.93, -0.08], "O160": [2.83, -1.16, 1.36], "O113": [2.26, -2.11, -1.33], "Zr35": [3.3, 0.83, 1.39]}}, "change of HSE06's formation energy in a cell of twice the area, eV": 0.0, "higher_forms_without_the_electronic_search": {"HSE06": [{"eV_higher": 0.04, "net_spin_moment_mu_B": 1, "new_bonds_angstrom": {"O189–O226": 1.32}}], "r²SCAN": [{"eV_higher": 0.05, "net_spin_moment_mu_B": 1, "new_bonds_angstrom": {"O189–O226": 1.34}}, {"eV_higher": 0.62, "net_spin_moment_mu_B": 1, "new_bonds_angstrom": {"Zr11–O226": 2.22, "Zr17–O163": 2.39, "Zr37–O186": 2.42, "O181–O226": 1.32}, "broken_bonds_angstrom": {"Hf2–O105": 3.12, "Hf18–O181": 3.08, "Zr37–O184": 3.21}}]}}, {"charge": "0", "formation_energy_eV": {"HSE06": 0.88, "HISS": 0.82, "r²SCAN": 0.77}, "in_HSE06": {"net_spin_moment_mu_B": 0, "atoms": [{"atom": "O226", "bonds_angstrom": {"O184": 1.421, "Zr37": 2.271, "Zr7": 2.292}, "bond_angles_degrees": [83.8, 99.0, 118.4], "iao_charge": -0.42}, {"atom": "Hf2", "bonds_angstrom": {"O108": 2.02, "O103": 2.034, "O97": 2.039, "O120": 2.094, "O89": 2.119, "O211": 2.19}, "iao_charge": 1.51, "iao_charge_in_the_clean_stack": 1.52}, {"atom": "O105", "bonds_angstrom": {"Zr31": 2.033, "Zr29": 2.173, "Zr39": 2.198}, "bond_angles_degrees": [106.2, 111.9, 140.9], "iao_charge": -0.8, "iao_charge_in_the_clean_stack": -0.8}, {"atom": "Zr7", "bonds_angstrom": {"O219": 1.983, "O202": 2.036, "O224": 2.072, "O189": 2.116, "O108": 2.168, "O211": 2.266, "O226": 2.292}, "iao_charge": 1.53, "iao_charge_in_the_clean_stack": 1.53}, {"atom": "O184", "bonds_angstrom": {"O226": 1.421, "Zr9": 2.093, "Zr13": 2.189}, "bond_angles_degrees": [79.6, 95.3, 118.1], "iao_charge": -0.39, "iao_charge_in_the_clean_stack": -0.81}, {"atom": "Zr37", "bonds_angstrom": {"O189": 2.049, "O73": 2.072, "O218": 2.095, "O181": 2.102, "O63": 2.201, "O202": 2.208, "O226": 2.271}, "iao_charge": 1.6, "iao_charge_in_the_clean_stack": 1.59}], "new_bonds_angstrom": {"Zr7–O226": 2.29, "Zr13–O70": 2.28, "Zr37–O226": 2.27, "O184–O226": 1.42}, "broken_bonds_angstrom": {"Hf2–O105": 2.99, "Zr7–O184": 2.88, "Zr37–O184": 3.2}, "largest_move_of_a_host_atom_angstrom": {"within 5 Å": 0.65, "beyond": 0.58}, "included_correction_for_periodic_images_eV": 0.0, "near_atoms_angstrom": {"O226": [0.0, 0.0, 0.0], "O184": [1.1, -0.28, -0.86], "Zr37": [-1.92, 0.78, -0.93], "Zr7": [0.42, 2.22, 0.41], "Zr9": [1.09, -2.01, 0.32], "O189": [-1.54, 1.59, 0.92], "O224": [1.05, 1.19, 2.09], "O218": [-0.91, -0.14, -2.51], "O202": [-0.46, 2.37, -1.42], "O181": [-2.56, -1.12, -0.31], "O204": [-0.35, -2.58, -1.36], "O163": [-0.63, -2.62, 1.31], "Zr13": [0.7, -1.32, -2.74], "O108": [2.53, 1.91, 0.02], "O160": [2.68, -1.25, 1.37], "Zr35": [3.05, 0.78, 1.58], "O113": [2.25, -2.28, -1.48], "O219": [-0.36, 3.68, 1.5], "O73": [-3.95, 0.89, -0.54], "O63": [-2.75, 1.48, -2.84], "O211": [1.26, 4.1, -0.52], "Hf2": [3.39, 3.61, -0.65], "O89": [2.66, 3.67, -2.64], "Zr29": [2.76, -4.31, -1.52], "O120": [4.75, 3.37, 0.93], "O103": [4.88, 2.82, -1.78], "O97": [3.63, -5.45, -0.07], "Zr39": [-4.8, -4.29, -2.14], "Zr31": [4.66, 3.94, -3.66], "O105": [4.33, -5.34, -2.62]}}, "change of HSE06's formation energy in a cell of twice the area, eV": -0.03, "higher_forms_without_the_electronic_search": {"HSE06": [{"eV_higher": 0.06, "net_spin_moment_mu_B": 0, "new_bonds_angstrom": {"Hf8–O226": 2.06, "Zr9–O226": 2.03, "Zr11–O226": 2.17, "Zr17–O163": 2.14, "Hf28–O89": 2.43, "O163–O194": 1.43}, "broken_bonds_angstrom": {"Hf8–O163": 3.15, "Zr9–O163": 3.75, "Zr11–O194": 2.9}}], "r²SCAN": [{"eV_higher": 0.03, "net_spin_moment_mu_B": 0, "new_bonds_angstrom": {"Hf8–O226": 2.06, "Zr9–O226": 2.03, "Zr11–O226": 2.2, "Zr17–O163": 2.15, "O163–O194": 1.46}, "broken_bonds_angstrom": {"Hf8–O163": 3.13, "Zr9–O163": 3.81, "Zr11–O194": 2.87}}, {"eV_higher": 0.11, "net_spin_moment_mu_B": 0, "new_bonds_angstrom": {"Hf8–O226": 2.08, "Zr9–O100": 2.81, "Zr9–O226": 2.12, "Zr11–O226": 2.14, "Zr17–O163": 2.3, "Hf38–O163": 2.28, "O106–O163": 1.48}, "broken_bonds_angstrom": {"Hf8–O163": 3.56, "Zr9–O163": 5.02, "Zr9–O204": 2.97, "Zr11–O69": 3.11, "Zr11–O163": 2.92, "Zr17–O78": 2.89}}, {"eV_higher": 0.42, "net_spin_moment_mu_B": 0, "new_bonds_angstrom": {"Hf8–O226": 2.16, "Zr9–O226": 2.22, "Zr11–O226": 2.26, "Hf14–O50": 2.3, "O163–O226": 1.49}, "broken_bonds_angstrom": {"Zr9–O204": 3.22, "Zr11–O69": 3.36, "Zr11–O163": 3.32, "Hf12–O194": 2.89, "Hf20–O50": 2.93}}, {"eV_higher": 0.52, "net_spin_moment_mu_B": 0, "new_bonds_angstrom": {"Hf8–O226": 2.16, "Zr9–O226": 2.19, "Hf14–O100": 2.44, "O100–O226": 1.44}, "broken_bonds_angstrom": {"Hf8–O100": 2.84, "Zr9–O204": 2.88, "Hf10–O220": 3.0, "Zr11–O69": 3.1, "Zr17–O78": 2.86}}, {"eV_higher": 0.82, "net_spin_moment_mu_B": 0, "new_bonds_angstrom": {"Zr33–O226": 2.06, "O189–O226": 1.44}}, {"eV_higher": 1.17, "net_spin_moment_mu_B": 2, "new_bonds_angstrom": {"Hf6–O79": 2.26, "Hf8–O226": 2.26, "Zr9–O100": 2.57, "Zr9–O226": 2.11, "Zr11–O226": 2.23, "Hf14–O50": 2.18, "Zr17–O163": 2.17, "Hf20–O80": 2.6}, "broken_bonds_angstrom": {"Zr9–O163": 3.7, "Zr9–O204": 3.22, "Zr11–O69": 3.63, "Zr17–O78": 3.06, "Hf20–O50": 3.32, "Zr35–O43": 3.15}}, {"eV_higher": 1.21, "net_spin_moment_mu_B": 0, "new_bonds_angstrom": {"Zr37–O226": 2.08, "O189–O226": 1.44}}]}}, {"charge": "−1", "formation_energy_eV": {"HSE06": 3.36, "HISS": 3.94, "r²SCAN": 2.23}, "in_HSE06": {"net_spin_moment_mu_B": 1, "atoms": [{"atom": "O226", "bonds_angstrom": {"Zr9": 2.105, "Hf8": 2.259, "Zr11": 2.265}, "bond_angles_degrees": [110.5, 114.2, 117.5], "iao_charge": -0.62}, {"atom": "O163", "bonds_angstrom": {"Hf8": 2.071, "Zr11": 2.096, "Zr17": 2.156}, "bond_angles_degrees": [107.8, 108.8, 126.2], "iao_charge": -0.58, "iao_charge_in_the_clean_stack": -0.78}, {"atom": "Zr9", "bonds_angstrom": {"O160": 1.994, "O184": 2.044, "O56": 2.061, "O226": 2.105, "O113": 2.144, "O100": 2.744}, "iao_charge": 1.62, "iao_charge_in_the_clean_stack": 1.63}, {"atom": "O204", "bonds_angstrom": {"Zr13": 2.04, "Hf12": 2.074, "Zr11": 2.2}, "bond_angles_degrees": [90.5, 132.6, 134.8], "iao_charge": -0.79, "iao_charge_in_the_clean_stack": -0.8}, {"atom": "Zr11", "bonds_angstrom": {"O181": 2.029, "O84": 2.056, "O163": 2.096, "O204": 2.2, "O194": 2.237, "O65": 2.248, "O226": 2.265}, "iao_charge": 1.63, "iao_charge_in_the_clean_stack": 1.64}, {"atom": "O69", "bonds_angstrom": {"Hf34": 1.999, "Hf20": 2.014, "Hf8": 2.218}, "bond_angles_degrees": [100.9, 101.2, 131.3], "iao_charge": -0.74, "iao_charge_in_the_clean_stack": -0.83}, {"atom": "Zr17", "bonds_angstrom": {"O194": 2.002, "O219": 2.011, "O56": 2.062, "O220": 2.119, "O163": 2.156, "O211": 2.248}, "iao_charge": 1.61, "iao_charge_in_the_clean_stack": 1.6}, {"atom": "O78", "bonds_angstrom": {"Zr3": 1.951, "Zr25": 2.017}, "bond_angles_degrees": [108.9], "iao_charge": -0.76, "iao_charge_in_the_clean_stack": -0.79}], "new_bonds_angstrom": {"Hf8–O226": 2.26, "Zr9–O100": 2.74, "Zr9–O226": 2.1, "Zr11–O226": 2.27, "Hf14–O50": 2.18, "Zr17–O163": 2.16}, "broken_bonds_angstrom": {"Zr9–O163": 3.62, "Zr9–O204": 3.15, "Zr11–O69": 3.57, "Zr17–O78": 3.04, "Hf20–O50": 3.24}, "largest_move_of_a_host_atom_angstrom": {"within 5 Å": 1.83, "beyond": 0.82}, "hirshfeld_spins": {"O226": 0.5, "O163": 0.42}, "hyperfine_couplings_MHz": [{"atom": "O226", "isotope": "O-17", "isotropic": -58.8, "principal_values": [-231.9, 27.7, 27.9]}, {"atom": "O163", "isotope": "O-17", "isotropic": -43.6, "principal_values": [-195.8, 32.4, 32.6]}, {"atom": "O106", "isotope": "O-17", "isotropic": -12.8, "principal_values": [-21.9, -8.2, -8.2]}, {"atom": "O184", "isotope": "O-17", "isotropic": -3.1, "principal_values": [-9.5, -0.1, 0.3]}], "localised_orbitals": [{"eV": 2.79, "spin": "down", "filling": 0.0, "share_on_the_near_atoms": 0.94, "largest_shares": {"O226": 0.44, "O163": 0.35}}], "included_correction_for_periodic_images_eV": -0.01, "near_atoms_angstrom": {"O184": [0.68, -0.25, -0.36], "O189": [-1.25, 1.43, 0.95], "Zr37": [-1.94, 0.92, -0.91], "Zr7": [0.62, 2.25, 0.36], "Zr9": [1.31, -1.88, 0.7], "Zr13": [0.71, -0.98, -2.29], "O226": [-0.71, -2.18, 1.2], "O218": [-1.02, 0.0, -2.44], "O224": [1.36, 1.22, 2.01], "O181": [-2.5, -1.02, -0.43], "O202": [-0.38, 2.39, -1.39], "O204": [-0.43, -2.61, -1.82], "O113": [2.26, -2.14, -1.2], "O108": [2.66, 2.03, -0.15], "O160": [2.95, -1.06, 1.49], "Zr11": [-2.07, -3.0, -0.42], "Zr35": [3.38, 0.94, 1.34], "O219": [-0.29, 3.68, 1.4], "O56": [1.38, -3.91, 0.34], "O100": [0.99, -2.68, 3.31], "O211": [1.33, 4.24, -0.59], "O163": [-1.5, -4.09, 1.28], "Hf8": [-1.04, -3.29, 3.14], "O84": [-4.11, -2.95, -0.16], "O194": [-0.97, -4.89, -0.88], "Hf12": [-0.87, -4.35, -2.86], "O65": [-2.81, -3.83, -2.37], "Zr17": [0.07, -5.46, 0.74], "O69": [-3.24, -3.49, 2.92], "Hf34": [-3.85, -1.75, 3.71], "O220": [0.2, -5.06, 2.82], "O78": [2.47, 4.69, 2.4], "Zr25": [2.14, -4.62, 3.45], "Zr3": [4.25, 4.03, 2.82], "Hf20": [-3.52, -5.39, 3.51]}}, "higher_forms_without_the_electronic_search": {"r²SCAN": [{"eV_higher": 0.11, "net_spin_moment_mu_B": 1, "new_bonds_angstrom": {"Hf6–O79": 2.31, "Hf8–O226": 2.25, "Zr9–O226": 2.03, "Hf14–O50": 2.17, "Zr17–O163": 2.14, "Hf20–O80": 2.68}, "broken_bonds_angstrom": {"Zr9–O163": 3.31, "Zr9–O204": 3.36, "Zr11–O69": 3.62, "Zr17–O78": 3.22, "Hf20–O50": 3.23, "Zr35–O43": 3.21}}, {"eV_higher": 0.21, "net_spin_moment_mu_B": 1, "new_bonds_angstrom": {"Hf8–O226": 2.11, "Zr9–O226": 2.0, "Zr11–O226": 2.21, "Hf14–O50": 2.17}, "broken_bonds_angstrom": {"Zr9–O163": 4.2, "Hf10–O220": 2.94, "Zr11–O69": 3.53, "Hf20–O50": 3.35}}]}}, {"charge": "−2", "formation_energy_eV": {"HSE06": 4.59, "HISS": 5.62, "r²SCAN": 2.83}, "in_HSE06": {"net_spin_moment_mu_B": 0, "atoms": [{"atom": "O226", "bonds_angstrom": {"Zr9": 1.961, "Hf8": 2.17, "Zr11": 2.244}, "bond_angles_degrees": [101.5, 113.1, 119.9], "iao_charge": -0.77}, {"atom": "Zr9", "bonds_angstrom": {"O226": 1.961, "O160": 2.015, "O56": 2.085, "O184": 2.094, "O113": 2.178}, "iao_charge": 1.59, "iao_charge_in_the_clean_stack": 1.63}, {"atom": "O163", "bonds_angstrom": {"Zr11": 2.036, "Hf8": 2.057, "Zr17": 2.076}, "bond_angles_degrees": [106.2, 107.4, 113.3], "iao_charge": -0.72, "iao_charge_in_the_clean_stack": -0.78}, {"atom": "O204", "bonds_angstrom": {"Zr13": 2.05, "Hf12": 2.097, "Zr11": 2.205}, "bond_angles_degrees": [91.0, 128.4, 136.7], "iao_charge": -0.8, "iao_charge_in_the_clean_stack": -0.8}, {"atom": "Zr11", "bonds_angstrom": {"O163": 2.036, "O181": 2.054, "O84": 2.127, "O204": 2.205, "O194": 2.215, "O226": 2.244, "O65": 2.346}, "iao_charge": 1.62, "iao_charge_in_the_clean_stack": 1.64}, {"atom": "O69", "bonds_angstrom": {"Hf34": 1.988, "Hf20": 2.023, "Hf8": 2.246}, "bond_angles_degrees": [100.4, 101.4, 130.4], "iao_charge": -0.75, "iao_charge_in_the_clean_stack": -0.83}, {"atom": "Zr17", "bonds_angstrom": {"O194": 2.007, "O219": 2.012, "O163": 2.076, "O56": 2.091, "O220": 2.097, "O211": 2.32}, "iao_charge": 1.59, "iao_charge_in_the_clean_stack": 1.6}, {"atom": "O78", "bonds_angstrom": {"Zr3": 1.942, "Zr25": 2.036}, "bond_angles_degrees": [108.8], "iao_charge": -0.77, "iao_charge_in_the_clean_stack": -0.79}], "new_bonds_angstrom": {"Hf6–O79": 2.79, "Hf8–O226": 2.17, "Zr9–O226": 1.96, "Zr11–O226": 2.24, "Hf14–O50": 2.2, "Zr17–O163": 2.08}, "broken_bonds_angstrom": {"Zr9–O163": 3.77, "Zr9–O204": 2.94, "Zr11–O69": 3.45, "Zr17–O78": 3.06, "Hf20–O50": 3.23}, "largest_move_of_a_host_atom_angstrom": {"within 5 Å": 2.05, "beyond": 0.77}, "included_correction_for_periodic_images_eV": -0.02, "near_atoms_angstrom": {"O184": [0.68, -0.14, -0.45], "O189": [-1.26, 1.38, 0.94], "Zr7": [0.6, 2.19, 0.32], "Zr37": [-1.93, 0.86, -0.92], "Zr9": [1.23, -1.85, 0.63], "O226": [-0.62, -2.08, 1.25], "Zr13": [0.71, -0.95, -2.33], "O224": [1.35, 1.2, 2.0], "O218": [-1.08, -0.05, -2.49], "O181": [-2.48, -1.06, -0.39], "O202": [-0.43, 2.39, -1.4], "O204": [-0.35, -2.6, -1.73], "O108": [2.65, 1.98, -0.16], "O113": [2.27, -2.13, -1.26], "O160": [2.89, -1.11, 1.5], "Zr11": [-1.95, -3.04, -0.28], "Zr35": [3.36, 0.89, 1.34], "O219": [-0.31, 3.64, 1.36], "O56": [1.36, -3.91, 0.33], "O211": [1.34, 4.19, -0.63], "Hf8": [-1.02, -3.3, 3.0], "O163": [-1.57, -4.29, 1.28], "O84": [-4.07, -3.01, -0.19], "O194": [-0.93, -4.9, -0.9], "O65": [-2.74, -3.75, -2.37], "Hf12": [-0.83, -4.31, -2.84], "Zr17": [0.05, -5.48, 0.75], "O69": [-3.26, -3.49, 2.88], "Hf34": [-3.84, -1.78, 3.72], "O78": [2.45, 4.64, 2.42], "O220": [0.22, -5.08, 2.81], "Zr25": [2.13, -4.64, 3.48], "Zr3": [4.24, 3.99, 2.83], "Hf20": [-3.5, -5.4, 3.5]}}, "change of HSE06's formation energy in a cell of twice the area, eV": 0.15, "higher_forms_without_the_electronic_search": {"HSE06": [{"eV_higher": 0.09, "net_spin_moment_mu_B": 0, "new_bonds_angstrom": {"Zr1–O226": 2.1, "Hf6–O79": 2.26, "Zr23–O226": 2.02, "Hf28–O89": 2.39, "Zr33–O226": 2.05}, "broken_bonds_angstrom": {"Zr1–O79": 3.08}}], "r²SCAN": [{"eV_higher": 0.33, "net_spin_moment_mu_B": 0, "new_bonds_angstrom": {"Zr1–O226": 2.32, "Zr9–O100": 2.39, "Zr9–O224": 2.18, "Zr9–O226": 2.0, "Zr23–O226": 2.14, "Zr35–O120": 2.66}, "broken_bonds_angstrom": {"Zr9–O56": 3.56, "Zr9–O113": 3.75, "Zr9–O204": 3.99, "Zr11–O69": 2.98}}]}}], "agreement_of_the_functionals": {"formation_energies_of_one_sign": "4 of 5"}, "levels_in_a_second_code_eV": {"about": "Single points in VASP 6.6.1, at 600 eV in r²SCAN and 450 eV in HSE06, on the same structures, in the lowest of the spins tried and with no test of where the charge lies, with the same correction, and lined up with our DFT code's band edges by the middle of the clean cell's gap.", "r²SCAN": {"+2/+1": 0.51, "+2/0": 0.41, "+1/0": 0.3, "0/−1": 1.42, "0/−2": 1.01, "−1/−2": 0.6}}, "run_times": ["r²SCAN relaxation in our DFT code, 36 runs (225 to 226 atoms): 88 to 1,547 s each on 16 vCPUs (AMD EPYC, AMD EPYC 9755, Intel Xeon).", "search of the defect's forms with the learned potential PET-MAD, 2 runs (226 atoms): 497 to 605 s each on 16 vCPUs (AMD EPYC).", "r²SCAN single point with a search for lower states in our DFT code, 7 runs (225 to 226 atoms): 170 to 889 s each on 16 vCPUs (AMD EPYC, Intel Xeon).", "r²SCAN rough single points on the proposed forms in our DFT code, 8 runs (226 atoms): 89 to 455 s each on 16 vCPUs (AMD EPYC, Intel Xeon).", "relaxations with a learned potential, and not DFT, 9 runs (226 atoms): 10 to 25 s each on one shared H100.", "HSE06 relaxation in our DFT code, 11 runs (225 to 226 atoms): 543 to 2,493 s each on 16 vCPUs (AMD EPYC, Intel Xeon).", "HSE06 single point with a search for lower states in our DFT code (225 atoms): 45 s on one H200.", "HSE06 single point with a search for lower states in our DFT code, 5 runs (226 atoms): 916 to 1,280 s each on 32 vCPUs (AMD EPYC, Intel Xeon).", "HISS single point with a search for lower states in our DFT code, 5 runs (226 atoms): 57 to 72 s each on one H100.", "HISS single point with a search for lower states in our DFT code (225 atoms): 69 s on one H200.", "TASK single point with a search for lower states in our DFT code, 5 runs (226 atoms): 14 to 15 s each on one H100.", "TASK single point with a search for lower states in our DFT code (225 atoms): 179 s on 16 vCPUs (AMD EPYC).", "HSE06 single point with a search for lower states in our DFT code, 4 runs (226 atoms): 45 to 204 s each on one H100.", "r²SCAN relaxation in our DFT code (225 atoms): 19 s on one H100.", "HSE06 relaxation in our DFT code (450 atoms): 49 s on one H200.", "HSE06 relaxation in our DFT code, 5 runs (451 atoms): 60 to 148 s each on one H100."]}